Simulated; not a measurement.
{"formula": "C8H12O4S", "space_group": "P2_1", "property": "electric field gradients and quadrupole couplings", "method": {"name": "r²SCAN+rVV10", "program": "dft", "known_error": "In our tests on 74 crystals, 83 quadrupole couplings of various elements lay typically 10% from the measured ones, and within 25% four times in five, though small ones can be far off."}, "notes": ["The gradients are for atoms at rest. Vzz is the tensor's principal value of largest size. A coupling is the size of eQVzz/h, for the isotope's tabulated quadrupole moment Q (Stone, IAEA, INDC(NDS)-0833, 2021). A site's number counts its element's sites in the structure's order.", "Our tests had no ²H. Where water or a CH₃, NH₃ or NH₄ group turns, a measured coupling is an average, and can be far smaller.", "The remaining notes are on the crystal's structure and ground state.", "In a crystal of molecules, the gap in r²SCAN+rVV10 was typically 35 to 45% narrower than by G₀W₀ in our tests."], "caution": "Some of these results are doubtful; see the notes after them.", "values": {"sites": {"C1": {"Vzz_1e21_V_per_m2": 3.57, "asymmetry": 0.28}, "C2": {"Vzz_1e21_V_per_m2": 4.29, "asymmetry": 0.77}, "C3": {"Vzz_1e21_V_per_m2": 3.91, "asymmetry": 0.32}, "C4": {"Vzz_1e21_V_per_m2": 0.47, "asymmetry": 0.61}, "C5": {"Vzz_1e21_V_per_m2": 3.8, "asymmetry": 0.99}, "C6": {"Vzz_1e21_V_per_m2": 2.46, "asymmetry": 0.6}, "C7": {"Vzz_1e21_V_per_m2": 0.63, "asymmetry": 0.55}, "C8": {"Vzz_1e21_V_per_m2": -3.72, "asymmetry": 0.87}, "H1": {"Vzz_1e21_V_per_m2": 2.69, "asymmetry": 0.05, "isotope": "2H", "quadrupole_coupling_size_MHz": 0.186, "highest_NQR_line_MHz": 0.142}, "H2": {"Vzz_1e21_V_per_m2": 2.55, "asymmetry": 0.06, "isotope": "2H", "quadrupole_coupling_size_MHz": 0.176, "highest_NQR_line_MHz": 0.135}, "H3": {"Vzz_1e21_V_per_m2": 2.64, "asymmetry": 0.03, "isotope": "2H", "quadrupole_coupling_size_MHz": 0.182, "highest_NQR_line_MHz": 0.138}, "H4": {"Vzz_1e21_V_per_m2": 2.71, "asymmetry": 0.05, "isotope": "2H", "quadrupole_coupling_size_MHz": 0.187, "highest_NQR_line_MHz": 0.143}, "H5": {"Vzz_1e21_V_per_m2": 2.81, "asymmetry": 0.04, "isotope": "2H", "quadrupole_coupling_size_MHz": 0.194, "highest_NQR_line_MHz": 0.148}, "H6": {"Vzz_1e21_V_per_m2": 2.85, "asymmetry": 0.04, "isotope": "2H", "quadrupole_coupling_size_MHz": 0.197, "highest_NQR_line_MHz": 0.149}, "H7": {"Vzz_1e21_V_per_m2": 2.77, "asymmetry": 0.03, "isotope": "2H", "quadrupole_coupling_size_MHz": 0.191, "highest_NQR_line_MHz": 0.145}, "H8": {"Vzz_1e21_V_per_m2": 2.81, "asymmetry": 0.03, "isotope": "2H", "quadrupole_coupling_size_MHz": 0.194, "highest_NQR_line_MHz": 0.147}, "H9": {"Vzz_1e21_V_per_m2": 2.8, "asymmetry": 0.03, "isotope": "2H", "quadrupole_coupling_size_MHz": 0.193, "highest_NQR_line_MHz": 0.146}, "H10": {"Vzz_1e21_V_per_m2": 2.82, "asymmetry": 0.03, "isotope": "2H", "quadrupole_coupling_size_MHz": 0.195, "highest_NQR_line_MHz": 0.148}, "H11": {"Vzz_1e21_V_per_m2": 2.72, "asymmetry": 0.02, "isotope": "2H", "quadrupole_coupling_size_MHz": 0.188, "highest_NQR_line_MHz": 0.142}, "H12": {"Vzz_1e21_V_per_m2": 2.73, "asymmetry": 0.03, "isotope": "2H", "quadrupole_coupling_size_MHz": 0.189, "highest_NQR_line_MHz": 0.143}, "O1": {"Vzz_1e21_V_per_m2": -18.5, "asymmetry": 0.94, "Vzz_axis": "at 89° to its shortest bond (to C)", "isotope": "17O", "quadrupole_coupling_size_MHz": 11.5, "highest_NQR_line_MHz": 3.06}, "O2": {"Vzz_1e21_V_per_m2": 15.0, "asymmetry": 0.61, "Vzz_axis": "at 35° to its shortest bond (to C)", "isotope": "17O", "quadrupole_coupling_size_MHz": 9.3, "highest_NQR_line_MHz": 2.62}, "O3": {"Vzz_1e21_V_per_m2": -19.0, "asymmetry": 0.86, "Vzz_axis": "at 89° to its shortest bond (to C)", "isotope": "17O", "quadrupole_coupling_size_MHz": 11.7, "highest_NQR_line_MHz": 3.18}, "O4": {"Vzz_1e21_V_per_m2": -14.4, "asymmetry": 0.03, "Vzz_axis": "at 89° to its shortest bond (to C)", "isotope": "17O", "quadrupole_coupling_size_MHz": 8.91, "highest_NQR_line_MHz": 2.67}, "S": {"Vzz_1e21_V_per_m2": -28.2, "asymmetry": 0.58, "isotope": "33S", "quadrupole_coupling_size_MHz": 47.3, "highest_NQR_line_MHz": 24.9}}}, "structure": {"cell": {"a": 6.436, "b": 9.194, "c": 7.746, "beta": 105.57}, "sites": [["C", "2a", 0.0737, 0.003, 0.1495], ["C", "2a", 0.0924, 0.9002, 0.0004], ["C", "2a", 0.0992, 0.9248, 0.3297], ["C", "2a", 0.2549, 0.2215, 0.4634], ["C", "2a", 0.3522, 0.1036, 0.3726], ["C", "2a", 0.3904, 0, 0.8688], ["C", "2a", 0.4079, 0.6207, 0.5995], ["C", "2a", 0.458, 0.8862, 0.0128], ["H", "2a", 0.0211, 0.4615, 0.6038], ["H", "2a", 0.0394, 0.3217, 0.0289], ["H", "2a", 0.0809, 0.5599, 0.8945], ["H", "2a", 0.0889, 0.8069, 0.3159], ["H", "2a", 0.0814, 0.2057, 0.4399], ["H", "2a", 0.2807, 0.3273, 0.4091], ["H", "2a", 0.3309, 0.2239, 0.6074], ["H", "2a", 0.326, 0.6153, 0.4566], ["H", "2a", 0.3489, 0.5338, 0.6693], ["H", "2a", 0.3719, 0.7264, 0.6487], ["H", "2a", 0.4578, 0.9733, 0.7575], ["H", "2a", 0.4498, 0.1059, 0.9234], ["O", "2a", 0.2489, 0.1033, 0.1834], ["O", "2a", 0.2917, 0.822, 0.0587], ["O", "2a", 0.3113, 0.9624, 0.431], ["O", "2a", 0.3588, 0.3489, 0.9187], ["S", "2a", 0.1003, -0.006, 0.7939]], "relaxed_in": "r²SCAN+rVV10", "starting_structure": "a measured one from the Crystallography Open Database"}, "ground_state": {"method": "r²SCAN+rVV10", "program": "dft", "energy_above_hull_meV_per_atom": 197, "magnetic_order": "none"}, "notes_on_the_results": {"notes": ["By Löwdin's projections, O1's p orbital along the axis of Vzz holds 1.88 electrons, and the two across it 1.43 each on average; O2's p orbital along the axis of Vzz holds 1.27 electrons, and the two across it 1.70 each on average; O3's p orbital along the axis of Vzz holds 1.88 electrons, and the two across it 1.43 each on average. These counts move charge from anions to cations, so they compare only between sites with like neighbours, and to about 0.03 electron. In our tests such counts followed large changes of a gradient, but not always those of about 10%.", "Where the asymmetry is near 1, Vzz's sign and axis say little.", "The remaining notes are on the crystal's structure and ground state.", "Its volume ends 6% smaller than in the measured structure from which it began. The calculation leaves out thermal and zero-point expansion."]}, "run_times": {"this_property": ["r²SCAN+rVV10 single point with electric field gradients (50 atoms, 80 k-points): 25 s on 16 vCPUs (AMD EPYC).", "r²SCAN+rVV10 single point (50 atoms, 80 k-points): 37 s on 16 vCPUs (AMD EPYC).", "Together these used 17 vCPU-minutes."]}}